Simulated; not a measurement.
{"material": "amorphous SiO₂/largely crystalline HfO₂ with an oxide layer of 75% Ba and 25% Ga", "family": "dipole layers between amorphous silica and largely crystalline hafnia", "design": {"dopant": "Ba", "codopant": "Ga", "share": 25}, "added_cations_1e14_per_cm2": {"Ba": 5.44, "Ga": 1.81}, "method": "Learned potentials made this structure. NEP89 quenched the two films, and PET-MAD relaxed them, and then, with every mass set to 25 u, melted the middle of the stack at 5000 K, held it at 3200 K for 4.5 ps, cooled it to 1400 K in 9 ps and then to 100 K, and relaxed it. r²SCAN at 500 eV (PAW, Γ point, dipole correction) then relaxed it for up to 12 steps, towards 0.12 eV/Å. Atoms tagged 0 stayed where the potentials put them, and those tagged 2 moved as one body. The undoped stacks' and crystalline oxides' values were calculated beforehand in the DFT code, with the same PAW files. A threshold shift is the vacuum step of a blank, which is the same stack with a layer of HfO₂, less this stack's.", "check_against_measurements": "This method missed its check: for six elements, differences between mean shifts were 0.32 V off, where 0.25 was allowed and predicting no change gives 0.44. That supports a large change's direction, and not its size. The other quantities are unchecked. No measured shift was compared for Ba. No measured shift was compared for Ga.", "limits": "There is no silicon channel, gate metal or fixed charge, and the layer was put at the interface by hand. The potentials have no explicit long-range electrostatics. PET-MAD's energies favour large dipoles more than r²SCAN's do, so it probably exaggerates differences between layers. The slab's free faces can set its gap. The melt's height is fixed by an assumed volume for each oxide, which the added thickness mostly repeats.", "note": "This is one small glass. Its step scatters from glass to glass by 0.6 to 1.2 V, depending on the layer, so only the mean of many is a prediction. A state's shares are as the DFT code divides it among the atoms, and another division would give other shares.", "zero_of_the_shifts": "The blank only adds HfO₂ to HfO₂, which should shift nothing, yet its vacuum step lies 0.26 ± 0.05 V from that of the stack with no layer, for an unknown cause. So the zero of these shifts is unsure by about that much, and those from the blank were mostly more negative than the measured ones.", "threshold_shift_of_all_cells_V": {"mean": -0.986, "standard_error": 0.088, "cells": 128, "mean_from_the_stack_with_no_layer": -0.721}, "r2SCAN": {"vacuum_step_hafnia_less_silica_eV": -0.871, "slab_gap_eV": 4.114, "highest_filled_state_shares": {"O": 0.9, "Si": 0.01, "Hf": 0.0, "Ba": 0.07, "Ga": 0.02}, "lowest_empty_state_shares": {"O": 0.4, "Si": 0.0, "Hf": 0.6, "Ba": 0.0, "Ga": 0.0}, "threshold_shift_V": -1.024, "largest_force_left_eV_per_angstrom": 0.186, "dopants": {"Ba": {"effective_coordination_number": 5.75, "oxygen_bond_angstrom": 2.674, "share_of_its_oxygens_on_Si": 0.71, "share_of_its_oxygens_on_Hf": 0.38}, "Ga": {"effective_coordination_number": 3.94, "oxygen_bond_angstrom": 1.869, "share_of_its_oxygens_on_Si": 0.29, "share_of_its_oxygens_on_Hf": 0.57}}, "Si_O_Si_bridges": 42, "oxygens_on_one_Si": 12, "O_O_bonds": 0}, "structure_from_the_learned_potentials": {"cell_angstrom": [10.5, 10.5, 29.0], "elements": "O O O O Si Si O Si Si Si Si O O Si O O O O Si O O O Si O O O Si Si O Si Si Si Si O O O O Si O O O Si O Si O O O O Si O O O O O O Si Si O Si O O O O O Si O O O O Si O O Hf O O O O O O O O O O O O O O Hf O Hf O Hf O O Hf O O O O O Hf Hf O Hf O O O O O Hf O Hf Hf Hf O Hf O Hf O Hf O O O O O O Hf Hf Hf O Hf O O O Hf Hf Hf O O O O Hf Hf O O Ba Ga Ba O O O Ga O O Ba O O O Ba Ba Ba", "tags": "11100110101111110100100100100100010101110111101110000011010011101010010111211112112221122211221212112121222222211222121212121112221211212112111211111111111111111", "positions_angstrom": [[0.377, 3.414, 13.326], [8.16, 3.653, 10.225], [0.447, 6.181, 13.306], [1.158, 9.436, 7.125], [10.282, 9.322, 7.931], [7.61, 4.662, 11.429], [4.01, 10.396, 13.316], [3.871, 9.848, 6.439], [10.068, 4.75, 13.47], [7.702, 5.45, 6.39], [3.598, 0.28, 9.31], [4.52, 6.913, 10.787], [1.006, 5.985, 10.718], [3.058, 7.703, 16.576], [4.914, 6.984, 13.392], [9.63, 4.805, 15.097], [6.388, 6.367, 6.191], [0.383, 0.679, 11.491], [8.786, 3.986, 8.783], [4.925, 8.612, 6.269], [10.23, 4.664, 8.891], [4.45, 1.598, 8.76], [5.206, 7.167, 6.952], [8.604, 10.099, 11.644], [5.641, 7.363, 8.517], [8.546, 9.056, 5.351], [3.878, 6.54, 12.241], [4.771, 2.083, 7.247], [7.656, 3.997, 5.656], [1.11, 4.71, 9.697], [1.164, 9.407, 5.513], [3.706, 4.853, 7.847], [9.131, 0.048, 5.754], [4.87, 4.932, 9.036], [3.899, 6.18, 6.911], [6.141, 0.99, 11.859], [9.299, 10.493, 7.383], [7.335, 0.039, 12.564], [7.536, 9.705, 16.533], [6.919, 5.886, 10.543], [9.624, 7.906, 7.47], [10.108, 9.78, 11.114], [3.445, 5.016, 12.327], [5.384, 6.568, 14.913], [4.32, 10.112, 10.592], [0.422, 7.996, 5.105], [1.252, 3.23, 10.355], [8.846, 5.085, 12.414], [5.565, 6.297, 9.744], [3.931, 3.467, 7.015], [6.352, 2.299, 7.115], [4.395, 0.877, 6.204], [0.125, 0.099, 5.047], [2.744, 9.601, 5.254], [7.597, 0.694, 14.017], [1.565, 1.74, 10.998], [9.46, 7.758, 5.835], [0.159, 8.412, 11.843], [7.792, 2.586, 6.461], [8.871, 6.288, 5.614], [6.549, 3.957, 12.351], [6.274, 9.258, 12.561], [8.807, 2.252, 16.381], [8.246, 1.367, 5.472], [4.994, 10.235, 12.094], [8.867, 2.793, 7.672], [2.586, 1.926, 12.178], [2.251, 5.004, 8.546], [7.91, 5.144, 7.996], [1.016, 7.008, 11.996], [3.472, 9.816, 8.027], [10.299, 9.468, 9.532], [1.813, 2.437, 18.33], [10.014, 10.022, 15.114], [1.446, 9.464, 23.95], [5.883, 4.377, 18.263], [5.647, 5.971, 20.191], [8.373, 4.308, 18.201], [8.109, 0.72, 18.587], [6.688, 5.966, 23.953], [3.161, 0.807, 18.243], [3.132, 5.993, 20.202], [1.76, 7.714, 22.133], [9.504, 9.469, 23.9], [9.5, 5.973, 23.907], [5.648, 2.316, 19.678], [0.445, 4.323, 17.956], [5.541, 0.716, 23.521], [4.291, 4.223, 21.94], [8.133, 5.969, 22.431], [3.12, 9.431, 20.209], [4.599, 7.723, 19.813], [4.29, 0.716, 21.935], [7.016, 4.218, 22.137], [7.089, 5.936, 18.742], [7.015, 0.717, 22.137], [2.101, 6.409, 16.411], [4.246, 5.976, 23.898], [0.412, 5.884, 20.011], [8.565, 7.572, 18.283], [5.545, 4.218, 23.524], [4.378, 0.788, 19.858], [7.015, 7.718, 22.139], [4.489, 4.191, 19.758], [1.764, 0.716, 22.133], [9.543, 0.718, 21.947], [9.502, 2.467, 23.902], [6.689, 9.468, 23.953], [1.761, 4.22, 22.127], [2.878, 9.465, 22.417], [4.248, 9.469, 23.89], [9.706, 0.773, 19.822], [1.786, 9.576, 18.554], [0.298, 0.716, 23.528], [9.542, 4.22, 21.948], [5.54, 7.717, 23.525], [6.118, 1.939, 16.733], [0.299, 4.216, 23.528], [0.376, 9.52, 20.094], [0.296, 7.715, 23.531], [8.426, 2.564, 20.292], [1.445, 5.962, 23.951], [8.392, 9.329, 20.275], [1.445, 2.47, 23.944], [0.788, 7.764, 18.342], [0.418, 2.525, 19.837], [7.136, 2.555, 18.226], [2.881, 5.967, 22.42], [8.131, 9.468, 22.429], [4.248, 2.468, 23.889], [9.7, 4.197, 19.783], [6.689, 2.467, 23.948], [5.607, 9.699, 19.547], [1.364, 2.58, 16.31], [8.133, 2.467, 22.427], [9.874, 7.715, 19.863], [2.88, 2.469, 22.415], [3.134, 2.489, 20.279], [0.575, 0.646, 18.213], [9.543, 7.714, 21.947], [4.864, 5.09, 15.243], [1.827, 5.905, 18.529], [7.339, 9.267, 18.477], [4.29, 7.716, 21.937], [3.033, 4.173, 18.313], [2.55, 4.43, 14.676], [8.617, 0.496, 15.644], [9.32, 7.624, 15.603], [4.465, 7.685, 15.789], [2.174, 0.902, 9.71], [2.52, 7.486, 12.343], [10.2, 3.476, 16.347], [2.423, 9.19, 16.502], [6.943, 6.7, 15.216], [4.598, 3.085, 11.147], [3.343, 7.58, 18.222], [8.381, 5.936, 20.313], [6.031, 7.621, 18.314], [1.502, 0.653, 14.244], [5.169, 10.329, 15.598], [6.966, 3.729, 14.86]]}, "structure_after_r2SCAN": {"cell_angstrom": [10.5, 10.5, 29.0], "elements": "O O O O Si Si O Si Si Si Si O O Si O O O O Si O O O Si O O O Si Si O Si Si Si Si O O O O Si O O O Si O Si O O O O Si O O O O O O Si Si O Si O O O O O Si O O O O Si O O Hf O O O O O O O O O O O O O O Hf O Hf O Hf O O Hf O O O O O Hf Hf O Hf O O O O O Hf O Hf Hf Hf O Hf O Hf O Hf O O O O O O Hf Hf Hf O Hf O O O Hf Hf Hf O O O O Hf Hf O O Ba Ga Ba O O O Ga O O Ba O O O Ba Ba Ba", "tags": "11100110101111110100100100100100010101110111101110000011010011101010010111211112112221122211221212112121222222211222121212121112221211212112111211111111111111111", "positions_angstrom": [[0.182, 3.365, 12.623], [8.087, 3.629, 10.179], [0.399, 6.053, 13.225], [1.158, 9.436, 7.125], [10.282, 9.322, 7.931], [7.524, 4.666, 11.341], [4.064, 10.216, 13.06], [3.871, 9.848, 6.439], [9.962, 4.636, 13.156], [7.702, 5.45, 6.39], [3.639, 0.249, 9.311], [4.528, 6.956, 10.833], [1.139, 5.984, 10.715], [2.798, 7.2, 16.215], [5.211, 6.57, 13.367], [9.553, 4.394, 14.756], [6.388, 6.367, 6.191], [0.385, 0.644, 11.511], [8.786, 3.986, 8.783], [4.925, 8.612, 6.269], [10.24, 4.603, 9.019], [4.45, 1.598, 8.76], [5.206, 7.167, 6.952], [8.695, 9.853, 11.521], [5.641, 7.363, 8.517], [8.546, 9.056, 5.351], [4.012, 6.369, 12.271], [4.771, 2.083, 7.247], [7.656, 3.997, 5.656], [1.175, 4.677, 9.73], [1.164, 9.407, 5.513], [3.706, 4.853, 7.847], [9.131, 0.048, 5.754], [4.84, 4.938, 9.054], [3.899, 6.18, 6.911], [6.26, 0.802, 11.705], [9.299, 10.493, 7.383], [7.422, -0.182, 12.401], [7.372, 9.217, 16.139], [6.882, 5.906, 10.488], [9.624, 7.906, 7.47], [10.244, 9.697, 11.09], [3.499, 4.88, 12.136], [5.279, 5.942, 14.909], [4.494, 9.939, 10.405], [0.422, 7.996, 5.105], [1.482, 3.184, 10.294], [8.709, 5.233, 12.295], [5.515, 6.312, 9.742], [3.931, 3.467, 7.015], [6.352, 2.299, 7.115], [4.395, 0.877, 6.204], [0.125, 0.099, 5.047], [2.744, 9.601, 5.254], [7.685, 0.471, 13.832], [1.564, 1.768, 11.144], [9.46, 7.758, 5.835], [0.425, 8.403, 11.855], [7.792, 2.586, 6.461], [8.871, 6.288, 5.614], [6.497, 3.888, 12.236], [6.351, 9.046, 12.392], [8.682, 1.823, 16.131], [8.246, 1.367, 5.472], [5.116, 10.048, 11.902], [8.867, 2.793, 7.672], [2.518, 1.926, 12.397], [2.251, 5.004, 8.546], [7.91, 5.144, 7.996], [1.151, 6.921, 12.046], [3.472, 9.816, 8.027], [10.426, 9.421, 9.518], [1.585, 1.991, 17.966], [9.935, 9.556, 14.981], [1.169, 9.034, 23.508], [5.634, 3.876, 17.795], [5.38, 5.539, 19.616], [8.135, 3.874, 17.728], [7.919, 0.267, 18.17], [6.412, 5.535, 23.51], [2.93, 0.345, 17.787], [2.872, 5.562, 19.8], [1.484, 7.283, 21.691], [9.227, 9.038, 23.458], [9.223, 5.543, 23.465], [5.387, 1.892, 19.304], [0.21, 3.911, 17.59], [5.264, 0.286, 23.079], [4.014, 3.793, 21.498], [7.856, 5.539, 21.988], [2.853, 9.018, 19.786], [4.354, 7.299, 19.397], [4.014, 0.286, 21.492], [6.739, 3.788, 21.695], [6.797, 5.525, 18.058], [6.738, 0.287, 21.694], [1.84, 5.922, 16.044], [3.97, 5.546, 23.456], [0.15, 5.464, 19.626], [8.306, 7.179, 17.861], [5.268, 3.787, 23.082], [4.119, 0.358, 19.427], [6.738, 7.287, 21.697], [4.262, 3.767, 19.313], [1.487, 0.286, 21.69], [9.266, 0.287, 21.504], [9.226, 2.037, 23.459], [6.412, 9.037, 23.51], [1.484, 3.79, 21.685], [2.602, 9.035, 21.974], [3.971, 9.038, 23.447], [9.495, 0.345, 19.404], [1.536, 9.114, 18.153], [0.021, 0.285, 23.085], [9.265, 3.79, 21.505], [5.263, 7.286, 23.083], [5.934, 1.363, 16.423], [0.022, 3.786, 23.086], [0.127, 9.069, 19.664], [0.019, 7.284, 23.089], [8.144, 2.147, 19.841], [1.168, 5.532, 23.509], [8.139, 8.894, 19.866], [1.168, 2.039, 23.502], [0.491, 7.319, 17.892], [0.143, 2.112, 19.421], [6.911, 2.119, 17.894], [2.604, 5.537, 21.977], [7.854, 9.037, 21.986], [3.971, 2.038, 23.446], [9.4, 3.808, 19.356], [6.412, 2.037, 23.506], [5.368, 9.304, 19.173], [1.16, 2.145, 15.926], [7.856, 2.037, 21.985], [9.592, 7.261, 19.438], [2.603, 2.038, 21.972], [2.848, 2.037, 19.829], [0.362, 0.215, 17.816], [9.266, 7.284, 21.504], [4.686, 4.466, 14.89], [1.57, 5.457, 18.161], [7.094, 8.848, 18.102], [4.013, 7.286, 21.494], [2.795, 3.751, 17.906], [2.362, 3.908, 14.276], [8.538, 0.056, 15.478], [9.264, 7.18, 15.412], [4.261, 7.08, 15.572], [2.311, 0.842, 9.956], [2.646, 7.279, 12.593], [10.026, 3.068, 16.019], [2.223, 8.698, 16.054], [6.699, 5.917, 15.722], [4.58, 2.908, 11.117], [3.028, 7.171, 17.867], [8.077, 5.511, 19.807], [5.74, 7.289, 17.897], [1.498, 0.044, 14.142], [4.997, 9.77, 15.357], [6.86, 3.129, 14.61]]}, "run_times": ["melt and quench of 2 cells with the learned potential PET-MAD, 64 runs (161 atoms): 2,061 to 5,702 s each on 4 vCPUs (AMD EPYC, Intel Xeon).", "r²SCAN relaxation, 128 runs (161 atoms): 118 to 1,322 s each on 16 vCPUs (AMD EPYC, Intel Xeon).", "HSE06 single point, 4 runs (161 atoms): 533 to 965 s each on 16 vCPUs (AMD EPYC, Intel Xeon)."]}